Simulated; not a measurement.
{"formula": "C6H2ClN3O6", "space_group": "P2_1/c", "property": "Bader charges", "method": {"name": "r²SCAN+rVV10, with Bader's analysis of the density", "program": "our DFT code", "known_error": "In our tests on over 100 crystals, our DFT code's and VASP's mean charges of an element differed by 0.01 e in the median, and by about 0.3 e at most, in perchlorates, where our DFT code's match a calculation with all the electrons."}, "notes": ["Sites are numbered by element in the order of the structure's list, and are given only where an element's atoms differ by 0.05 e or more.", "A Bader charge is not an oxidation state: in a salt it's usually smaller, and in an alloy it also counts how the atoms share the space.", "Our own script averages the atoms' charges, and gives any maximum of the density on a bond between two like atoms of a non-metal or metalloid to those atoms.", "The remaining notes are on the crystal's structure and ground state.", "In a crystal of molecules, the gap in r²SCAN+rVV10 was typically 35 to 45% narrower than by G₀W₀ in our tests."], "caution": "The crystal's structure or ground state is in some doubt; see the notes after the results.", "values": {"mean_charges_e": {"C": 0.21, "H": 0.19, "O": -0.46, "N": 0.41, "Cl": -0.11}, "charges_of_unlike_sites_e": {"C1": 0.07, "C2": 0.31, "C3": 0.28, "C4": 0.19, "C5": 0.1, "C6": 0.28}, "mean_basin_volumes_Å3": {"C": 9.3, "H": 4.5, "O": 16.1, "N": 6.8, "Cl": 27.3}}, "structure": {"cell": {"a": 10.852, "b": 7.352, "c": 10.756, "beta": 99.1}, "sites": [["C", "4e", 0.1343, 0.0557, 0.4437], ["C", "4e", 0.1641, 0.6089, 0.8933], ["C", "4e", 0.2109, 0.1207, 0.5492], ["C", "4e", 0.2656, 0.7132, 0.9502], ["C", "4e", 0.3159, 0.028, 0.6057], ["C", "4e", 0.3396, 0.6377, 0.0551], ["H", "4e", 0.054, 0.1329, 0.3999], ["H", "4e", 0.377, 0.084, 0.6857], ["O", "4e", -0.0213, 0.6096, 0.756], ["O", "4e", 0.0829, 0.132, 0.0592], ["O", "4e", 0.1346, 0.7426, 0.2022], ["O", "4e", 0.2535, 0.149, 0.1944], ["O", "4e", 0.4395, 0.68, 0.714], ["O", "4e", 0.4578, 0.2347, 0.4336], ["N", "4e", 0.0864, 0.6647, 0.7753], ["N", "4e", 0.1801, 0.2067, 0.1046], ["N", "4e", 0.4493, 0.7399, 0.1169], ["Cl", "4e", 0.2986, 0.5719, 0.4066]], "relaxed_in": "r²SCAN+rVV10", "starting_structure": "a measured one from the Crystallography Open Database"}, "ground_state": {"method": "r²SCAN+rVV10", "program": "our DFT code", "energy_above_hull_meV_per_atom": 740, "magnetic_order": "none"}, "notes_on_the_results": {"notes": ["The remaining notes are on the crystal's structure and ground state.", "The crystal's relaxation moved far from the starting structure.", "Its volume ends 9% smaller and its cell's a ends 14% shorter than in the measured structure from which it began. The calculation leaves out thermal and zero-point expansion."]}, "run_times": {"this_property": ["Our DFT code, r²SCAN+rVV10 single point with Bader charges (72 atoms, 48 k-points): 70 s on 16 vCPUs (Intel Xeon)."]}}